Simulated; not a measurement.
{"formula": "BaMgTiF7", "space_group": "P2_1/c", "property": "band gap", "method": {"name": "HSE06, without phonons or spin–orbit coupling", "program": "dft", "known_error": "In our tests on 44 magnetic insulators of 3d metals, HSE06 missed the measured gap, mostly an edge of absorption, by 0.7 eV on average, and was usually too wide."}, "notes": ["The least direct gap is taken within one spin.", "Excitations within a partly filled d shell can absorb light far below this gap.", "Coordinates of k are in the reciprocal axes of the conventional cell.", "The remaining notes are on the crystal's structure and ground state.", "r²SCAN+U can choose the wrong magnetic order, or give one to a crystal that really has none.", "A U can give moments to a compound with one d electron that really has none, as it does the metal SrVO₃, and VO₂, whose ions really pair."], "caution": "The crystal's structure or ground state is in some doubt; see the notes after the results.", "structure": {"cell": {"a": 5.631, "b": 9.882, "c": 9.553, "beta": 92.73}, "sites": [["Ba", "4e", 0.2325, 0.1817, 0.0006], ["Mg", "4e", 0.1916, 0.6057, 0.8102], ["Ti", "4e", 0.3066, 0.6101, 0.1883], ["F", "4e", 0.0219, 0.7162, 0.2506], ["F", "4e", 0.1085, 0.5396, 0.6272], ["F", "4e", 0.1254, 0.0544, 0.6263], ["F", "4e", 0.2443, 0.6908, 0.0019], ["F", "4e", 0.3768, 0.0499, 0.3743], ["F", "4e", 0.3913, 0.545, 0.3694], ["F", "4e", 0.4721, 0.715, 0.7486]], "relaxed_in": "r²SCAN+U (U = 1.4 eV on Ti)", "starting_structure": "a calculated one from the Materials Project"}, "values": {"band_gap_eV": 3.41, "gap_type": "indirect, but nearly direct", "valence_top_at": "zone-boundary point k = (0.5, 0, 0)", "conduction_bottom_at": "Γ", "least_direct_gap_eV": 3.43, "least_direct_gap_at": "Γ", "sizes_of_the_largest_moments_within_atomic_spheres_μB": {"Ti": 0.7}}, "ground_state": {"method": "r²SCAN+U", "program": "dft", "energy_above_hull_meV_per_atom": 1, "band_gap_eV": 2.11, "magnetic_order": "ferromagnetic", "kind_of_order_is_decided_in_this_method": false}, "notes_on_the_results": {"notes": ["Both edges belong to the majority spin.", "The remaining notes are on the crystal's structure and ground state.", "The magnetic order is undecided, since the lowest states are too close to rank with confidence.", "The gap depends on the order: in r²SCAN+U and on the same k-points, another state, with opposed spins and no net moment, has a gap that is 0.07 eV wider."]}, "run_times": {"this_property": ["HSE06 single point with band energies (40 atoms, 16 k-points, bands at 5 k-points, spin-polarised): 75 s on 32 vCPUs (AMD EPYC)."]}}